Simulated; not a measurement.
{"material": "amorphous SiO₂/largely crystalline HfO₂ with an oxide layer of 75% Y and 25% Ga", "family": "dipole layers between amorphous silica and largely crystalline hafnia", "design": {"dopant": "Ga", "codopant": "Y", "share": 75}, "added_cations_1e14_per_cm2": {"Ga": 1.81, "Y": 5.44}, "method": "Learned potentials made this structure. NEP89 quenched the two films, and PET-MAD relaxed them, and then, with every mass set to 25 u, melted the middle of the stack at 5000 K, held it at 3200 K for 4.5 ps, cooled it to 1400 K in 9 ps and then to 100 K, and relaxed it. r²SCAN at 500 eV (PAW, Γ point, dipole correction) then relaxed it for up to 12 steps, towards 0.12 eV/Å. Atoms tagged 0 stayed where the potentials put them, and those tagged 2 moved as one body. The undoped stacks' and crystalline oxides' values were calculated beforehand in the DFT code, with the same PAW files. A threshold shift is the vacuum step of a blank, which is the same stack with a layer of HfO₂, less this stack's.", "check_against_measurements": "This method missed its check: for six elements, differences between mean shifts were 0.32 V off, where 0.25 was allowed and predicting no change gives 0.44. That supports a large change's direction, and not its size. The other quantities are unchecked. No measured shift was compared for Ga. Measured with Y alone, in other stacks: −0.14 V for 0.1 nm of its oxide, and −0.22 V for 0.7 nm (Zheng et al., IEEE Transactions on Electron Devices, 2022).", "limits": "There is no silicon channel, gate metal or fixed charge, and the layer was put at the interface by hand. The potentials have no explicit long-range electrostatics. PET-MAD's energies favour large dipoles more than r²SCAN's do, so it probably exaggerates differences between layers. The slab's free faces can set its gap. The melt's height is fixed by an assumed volume for each oxide, which the added thickness mostly repeats.", "note": "This is one small glass. Its step scatters from glass to glass by 0.6 to 1.2 V, depending on the layer, so only the mean of many is a prediction. A state's shares are as the DFT code divides it among the atoms, and another division would give other shares.", "zero_of_the_shifts": "The blank only adds HfO₂ to HfO₂, which should shift nothing, yet its vacuum step lies 0.26 ± 0.05 V from that of the stack with no layer, for an unknown cause. So the zero of these shifts is unsure by about that much, and those from the blank were mostly more negative than the measured ones. This layer's mean shift is negative from the blank and positive from the stack with no layer, so the calculation doesn't show which way it moves a threshold.", "threshold_shift_of_all_cells_V": {"mean": -0.229, "standard_error": 0.067, "cells": 128, "mean_from_the_stack_with_no_layer": 0.036}, "r2SCAN": {"vacuum_step_hafnia_less_silica_eV": -0.267, "slab_gap_eV": 4.106, "highest_filled_state_shares": {"Si": 0.0, "O": 0.95, "Hf": 0.03, "Y": 0.02, "Ga": 0.0}, "lowest_empty_state_shares": {"Si": 0.02, "O": 0.46, "Hf": 0.45, "Y": 0.06, "Ga": 0.01}, "threshold_shift_V": -1.65, "largest_force_left_eV_per_angstrom": 0.081, "dopants": {"Ga": {"effective_coordination_number": 4.82, "oxygen_bond_angstrom": 1.918, "share_of_its_oxygens_on_Si": 0.0, "share_of_its_oxygens_on_Hf": 0.75}, "Y": {"effective_coordination_number": 4.65, "oxygen_bond_angstrom": 2.238, "share_of_its_oxygens_on_Si": 0.05, "share_of_its_oxygens_on_Hf": 0.82}}, "Si_O_Si_bridges": 46, "oxygens_on_one_Si": 4, "O_O_bonds": 0}, "structure_from_the_learned_potentials": {"cell_angstrom": [10.5, 10.5, 29.0], "elements": "Si Si O O Si O Si O O O O O Si O O O Si O O O O Si O O Si O O O O O Si O O O O O O Si O O Si O O O Si O O O O O O Si O Si O O O Si O Si Si O Si Si Si Si Si O Si O Si O O O O Hf O Hf O O Hf O O Hf Hf Hf O Hf Hf O Hf O O O O O O O O Hf Hf O O O Hf Hf O Hf O O O O O Hf O O Hf Hf O O O Hf O O O O O Hf O O O Hf Hf O O O O Hf Hf Hf O O O O O Y Y O Ga O O O Y O O Y O Y O Y Ga O O O", "tags": "11101100101010010100111100111001100011101110011100100000011110100000011022212222111112112111122221212221221222112112221111211121112221221121212111111111111111111111", "positions_angstrom": [[9.686, 7.48, 11.634], [9.924, 4.614, 11.256], [9.395, 7.561, 10.017], [8.092, 8.083, 7.7], [0.202, 2.844, 8.997], [8.417, 7.55, 12.596], [3.524, 4.917, 7.726], [3.116, 3.634, 6.782], [2.008, 9.586, 10.356], [4.098, 6.416, 5.234], [4.12, 3.291, 11.38], [0.769, 2.7, 5.805], [1.35, 9.749, 11.849], [2.774, 8.664, 6.204], [2.64, 6.227, 7.367], [7.623, 1.351, 9.658], [5.498, 5.743, 5.866], [0.197, 4.226, 9.869], [1.29, 6.825, 5.278], [4.812, 10.078, 5.798], [4.628, 8.744, 10.259], [4.367, 4.733, 10.612], [10.468, 6.019, 11.822], [3.844, 0.675, 10.793], [6.309, 0.128, 5.992], [5.06, 5.32, 7.373], [3.758, 6.851, 14.108], [4.052, 5.983, 11.568], [3.404, 4.682, 9.314], [6.863, 2.955, 7.436], [2.055, 2.389, 6.761], [5.216, 2.11, 9.236], [2.378, 9.352, 12.983], [10.346, 6.828, 7.619], [1.585, 2.335, 8.319], [8.13, 5.674, 8.714], [0.826, 0.812, 12.261], [7.354, 0.724, 11.133], [6.128, 1.672, 11.751], [6.619, 6.899, 5.81], [10.107, 1.69, 11.636], [10.277, 1.687, 10.039], [6.716, 7.088, 10.357], [3.594, 10.123, 8.233], [2.75, 7.057, 5.973], [8.296, 4.793, 11.114], [5.923, 4.666, 10.113], [6.904, 9.679, 11.144], [6.418, 1.572, 5.233], [9.166, 7.465, 5.378], [8.667, 1.043, 12.02], [3.431, 10.082, 6.627], [10.021, 4.987, 5.868], [7.791, 7.989, 6.093], [2.642, 0.963, 6.263], [6.151, 4.342, 5.259], [6.517, 0.387, 7.577], [4.82, 6.379, 13.007], [0.076, 8.792, 11.903], [3.527, 9.874, 9.846], [4.792, 1.953, 10.789], [9.66, 3.036, 7.788], [7.252, 5.57, 10.088], [9.029, 7.041, 8.54], [10.364, 6.546, 6.008], [6.956, 3.012, 5.802], [6.589, 1.735, 8.463], [8.534, 3.008, 5.406], [9.867, 3.431, 6.213], [10.193, 3.247, 12.205], [5.973, 8.324, 11.087], [7.341, 9.453, 5.54], [6.013, 7.392, 23.761], [8.406, 9.14, 21.754], [3.206, 0.391, 23.708], [4.528, 5.634, 19.222], [5.684, 2.141, 21.95], [9.822, 0.387, 22.239], [6.013, 0.392, 23.761], [3.156, 9.142, 21.751], [2.503, 8.267, 14.616], [8.996, 1.948, 17.632], [2.477, 1.948, 16.439], [5.548, 2.095, 19.582], [8.776, 3.481, 16.327], [7.157, 9.14, 23.338], [9.667, 7.214, 19.996], [8.76, 2.077, 19.607], [4.571, 7.391, 22.234], [9.362, 9.146, 14.992], [8.647, 0.204, 16.025], [0.489, 6.22, 17.173], [10.374, 3.978, 15.303], [5.684, 5.64, 21.949], [3.155, 2.142, 21.752], [0.764, 0.388, 23.764], [3.155, 5.644, 21.752], [4.593, 9.302, 18.03], [8.454, 3.892, 23.713], [7.641, 8.205, 14.372], [1.909, 5.638, 23.339], [6.013, 3.892, 23.763], [0.434, 9.14, 21.951], [1.709, 7.882, 19.538], [7.158, 5.64, 23.339], [1.909, 2.139, 23.339], [8.605, 6.958, 15.793], [7.158, 2.14, 23.339], [0.763, 3.889, 23.767], [3.204, 3.891, 23.707], [4.493, 7.518, 20.083], [8.556, 4.986, 17.74], [8.405, 2.142, 21.755], [3.317, 9.201, 19.549], [0.22, 0.858, 15.698], [3.205, 7.391, 23.71], [9.821, 7.389, 22.239], [4.572, 3.892, 22.235], [1.748, 10.312, 18.78], [9.792, 4.021, 20.043], [9.786, 9.222, 17.629], [8.136, 5.371, 19.639], [0.433, 5.639, 21.952], [1.463, 8.639, 16.348], [3.311, 9.99, 15.517], [7.2, 3.557, 19.646], [0.433, 2.139, 21.954], [1.736, 0.097, 16.762], [4.662, 3.873, 20.136], [9.838, 0.389, 20.118], [0.765, 7.389, 23.764], [1.91, 9.138, 23.338], [9.821, 3.888, 22.24], [5.733, 5.116, 13.323], [8.454, 7.391, 23.714], [8.454, 0.39, 23.712], [7.172, 10.101, 17.289], [0.052, 9.104, 19.397], [4.573, 0.392, 22.236], [6.956, 6.125, 16.692], [5.684, 9.142, 21.948], [6.143, 7.417, 15.47], [8.405, 5.643, 21.754], [5.276, 5.164, 17.459], [6.87, 6.778, 18.828], [1.356, 2.49, 14.686], [4.014, 3.538, 16.516], [2.834, 5.13, 18.494], [1.067, 5.444, 15.589], [5.096, 1.948, 17.723], [8.135, 2.007, 15.089], [0.885, 6.982, 14.605], [6.479, 3.14, 13.885], [7.154, 4.411, 15.592], [5.654, 7.808, 12.608], [6.51, 9.232, 19.106], [4.555, 0.33, 20.149], [0.966, 5.833, 19.242], [4.977, 2.273, 14.979], [5.29, 0.233, 16.149], [10.255, 7.815, 16.182], [2.456, 4.337, 15.173], [6.991, 10.086, 14.721], [7.147, 0.877, 19.674]]}, "structure_after_r2SCAN": {"cell_angstrom": [10.5, 10.5, 29.0], "elements": "Si Si O O Si O Si O O O O O Si O O O Si O O O O Si O O Si O O O O O Si O O O O O O Si O O Si O O O Si O O O O O O Si O Si O O O Si O Si Si O Si Si Si Si Si O Si O Si O O O O Hf O Hf O O Hf O O Hf Hf Hf O Hf Hf O Hf O O O O O O O O Hf Hf O O O Hf Hf O Hf O O O O O Hf O O Hf Hf O O O Hf O O O O O Hf O O O Hf Hf O O O O Hf Hf Hf O O O O O Y Y O Ga O O O Y O O Y O Y O Y Ga O O O", "tags": "11101100101010010100111100111001100011101110011100100000011110100000011022212222111112112111122221212221221222112112221111211121112221221121212111111111111111111111", "positions_angstrom": [[9.738, 7.417, 11.616], [9.926, 4.545, 11.245], [9.442, 7.537, 10.003], [8.092, 8.083, 7.7], [0.197, 2.812, 8.992], [8.439, 7.501, 12.524], [3.524, 4.917, 7.726], [3.116, 3.634, 6.782], [1.996, 9.53, 10.28], [4.098, 6.416, 5.234], [4.106, 3.234, 11.351], [0.769, 2.7, 5.805], [1.399, 9.677, 11.801], [2.774, 8.664, 6.204], [2.64, 6.227, 7.367], [7.638, 1.355, 9.637], [5.498, 5.743, 5.866], [0.213, 4.185, 9.861], [1.29, 6.825, 5.278], [4.812, 10.078, 5.798], [4.631, 8.687, 10.191], [4.378, 4.683, 10.604], [10.48, 5.942, 11.811], [3.853, 0.611, 10.789], [6.309, 0.128, 5.992], [5.06, 5.32, 7.373], [3.926, 6.75, 14.137], [4.063, 5.922, 11.569], [3.408, 4.665, 9.306], [6.863, 2.955, 7.436], [2.055, 2.389, 6.761], [5.205, 2.071, 9.223], [2.514, 9.296, 12.851], [10.346, 6.828, 7.619], [1.585, 2.335, 8.319], [8.13, 5.674, 8.714], [0.865, 0.737, 12.194], [7.365, 0.679, 11.091], [6.143, 1.619, 11.712], [6.619, 6.899, 5.81], [10.128, 1.608, 11.599], [10.279, 1.628, 10.0], [6.717, 7.043, 10.321], [3.594, 10.123, 8.233], [2.75, 7.057, 5.973], [8.3, 4.719, 11.084], [5.927, 4.611, 10.086], [6.911, 9.642, 11.049], [6.418, 1.572, 5.233], [9.166, 7.465, 5.378], [8.69, 0.955, 11.972], [3.431, 10.082, 6.627], [10.021, 4.987, 5.868], [7.791, 7.989, 6.093], [2.642, 0.963, 6.263], [6.151, 4.342, 5.259], [6.517, 0.387, 7.577], [4.919, 6.326, 12.959], [0.144, 8.706, 11.906], [3.526, 9.823, 9.83], [4.792, 1.895, 10.78], [9.66, 3.036, 7.788], [7.251, 5.525, 10.081], [9.029, 7.041, 8.54], [10.364, 6.546, 6.008], [6.956, 3.012, 5.802], [6.589, 1.735, 8.463], [8.534, 3.008, 5.406], [9.867, 3.431, 6.213], [10.19, 3.165, 12.164], [5.976, 8.29, 11.03], [7.341, 9.453, 5.54], [6.288, 7.391, 23.579], [8.68, 9.14, 21.572], [3.481, 0.39, 23.526], [4.69, 5.628, 19.073], [5.959, 2.141, 21.768], [10.097, 0.387, 22.057], [6.288, 0.391, 23.579], [3.431, 9.142, 21.57], [2.712, 8.25, 14.506], [9.227, 1.967, 17.45], [2.712, 1.938, 16.302], [5.805, 2.1, 19.411], [8.986, 3.513, 16.168], [7.432, 9.14, 23.156], [9.909, 7.212, 19.828], [9.015, 2.071, 19.435], [4.846, 7.391, 22.052], [9.543, 9.154, 14.866], [8.857, 0.244, 15.874], [0.703, 6.208, 16.975], [10.574, 3.973, 15.119], [5.959, 5.64, 21.767], [3.43, 2.142, 21.57], [1.039, 0.388, 23.582], [3.43, 5.644, 21.57], [4.781, 9.322, 17.837], [8.729, 3.892, 23.531], [7.795, 8.23, 14.31], [2.184, 5.638, 23.157], [6.288, 3.892, 23.581], [0.709, 9.139, 21.769], [1.951, 7.853, 19.347], [7.433, 5.64, 23.157], [2.184, 2.138, 23.157], [8.792, 6.958, 15.665], [7.433, 2.14, 23.158], [1.038, 3.889, 23.585], [3.479, 3.891, 23.525], [4.755, 7.529, 19.897], [8.782, 4.984, 17.592], [8.68, 2.142, 21.573], [3.545, 9.186, 19.377], [0.451, 0.846, 15.561], [3.48, 7.391, 23.528], [10.096, 7.388, 22.057], [4.847, 3.892, 22.053], [1.978, 10.298, 18.623], [10.042, 4.02, 19.866], [9.982, 9.199, 17.494], [8.356, 5.367, 19.488], [0.708, 5.639, 21.77], [1.663, 8.64, 16.2], [3.511, 9.993, 15.332], [7.449, 3.54, 19.483], [0.708, 2.139, 21.772], [1.975, 0.09, 16.615], [4.91, 3.87, 19.956], [10.102, 0.398, 19.937], [1.04, 7.388, 23.582], [2.185, 9.137, 23.156], [10.096, 3.888, 22.058], [5.909, 5.104, 13.169], [8.729, 7.391, 23.532], [8.729, 0.389, 23.53], [7.386, 10.126, 17.121], [0.288, 9.091, 19.238], [4.848, 0.392, 22.054], [7.156, 6.136, 16.592], [5.958, 9.142, 21.766], [6.316, 7.462, 15.418], [8.68, 5.643, 21.572], [5.453, 5.193, 17.316], [7.124, 6.79, 18.672], [1.569, 2.468, 14.559], [4.236, 3.544, 16.359], [3.017, 5.09, 18.346], [1.275, 5.44, 15.39], [5.342, 1.965, 17.555], [8.356, 2.032, 14.921], [1.077, 6.993, 14.43], [6.702, 3.143, 13.768], [7.334, 4.416, 15.469], [5.654, 7.796, 12.544], [6.71, 9.265, 18.945], [4.846, 0.302, 19.961], [1.144, 5.803, 19.054], [5.182, 2.276, 14.82], [5.49, 0.246, 15.982], [10.452, 7.809, 16.031], [2.658, 4.309, 15.01], [7.177, 10.125, 14.556], [7.405, 0.879, 19.5]]}, "run_times": ["melt and quench of 2 cells with the learned potential PET-MAD, 64 runs (164 atoms): 2,831 to 5,038 s each on 4 vCPUs (AMD EPYC, Intel Xeon).", "r²SCAN relaxation, 128 runs (164 atoms): 103 to 878 s each on 16 vCPUs (AMD EPYC, Intel Xeon).", "HSE06 single point, 4 runs (164 atoms): 434 to 702 s each on 16 vCPUs (AMD EPYC, Intel Xeon)."]}